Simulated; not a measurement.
{"formula": "CaN2", "space_group": "I4/mmm", "property": "electron–phonon coupling and superconductivity", "method": {"name": "An attempt at harmonic phonons and their coupling to the electrons by linear response in r²SCAN, without spin–orbit coupling, and then at the isotropic Eliashberg equations, with an assumed μ* of 0.13, the conventional value (arXiv:cond-mat/9604124), which we take at the phonons' root mean square energy", "program": "dft", "known_error": "In our tests on 39 superconductors it gave 0.3 to 5.5 times the measured transition temperature, and typically 1.3 times, on 20 its λ was typically 1.5 times the value inferred from experiment, and a few metals that hardly superconduct, or don't, got transitions of up to 12 K."}, "caution": "Some of these results are doubtful; see the notes after them.", "values": {"electron_phonon_coupling_lambda": null, "superconducting_temperature_K": null}, "structure": {"cell": {"a": 3.603, "c": 5.96}, "sites": [["Ca", "2a", 0, 0, 0], ["N", "4e", 0, 0, 0.3943]], "relaxed_in": "r²SCAN", "starting_structure": "a calculated one from the Materials Project"}, "ground_state": {"method": "r²SCAN", "program": "dft", "energy_above_hull_meV_per_atom": 0, "magnetic_order": "antiferromagnetic"}, "notes_on_the_results": {"notes": ["No value is given. The ground state has moments, which a run in PBEsol didn't keep, and this calculation is of the crystal without them.", "The run for the linear response has 4.6 times as many states at the Fermi level as the ground state's, so its coupling could be that of another state. Relaxed again, its volume is 1.9% smaller. The run's numbers follow all the same. They may be far off.", "The DFT code relaxed the crystal again in r²SCAN, where its volume is 1.9% smaller. Linear response gave its harmonic phonons and their coupling to the electrons, on a mesh that stands for a supercell 12 Å wide. The electrons' smearing of 0.4 eV, with which the phonons were calculated, can hide a weak charge-density wave. For the sums over the Fermi surface, the phonons and their coupling were interpolated onto a much denser mesh.", "Coupling: λ = 0.43, with 0.41 states per eV per atom at r²SCAN's Fermi level. The phonons that couple have a logarithmic mean of 26.6 meV and a root mean square of 40.6 meV, so λ⟨ω²⟩ = 710 meV². That product goes inversely as the mass of the atoms that move, so it weighs light atoms most, and compares the strength of scattering only between crystals of like masses. The highest phonon is 194.9 meV.", "Phonons under 30.5 meV give half of λ. By wavevector, the 38% of the zone that couples most strongly gives half. The three lowest of the 9 branches give 47%. By the atoms that move, Ca gives 0.18 and N gives 0.25.", "Transition: the isotropic Eliashberg equations give 0.87 K with an assumed repulsion of μ* = 0.13 at the phonons' root mean square energy, 1.7 K with 0.10 and 0.36 K with 0.16. McMillan's formula gives 0.96 K, and Allen and Dynes's 0.98 K.", "The anisotropic equations, which let the gap vary over the Fermi surface as it can in a clean crystal, and follow the density of states away from the Fermi level, give 1.2 K. At a quarter of that temperature, the middle 90% of the states at the Fermi level have gaps of 0.11 to 0.22 meV, a spread of 63% of their mean.", "The coupling makes the electrons 1 + λ = 1.43 times as heavy, and with that their heat capacity over the temperature is γ = 4.15 mJ/(mol K²) per formula unit. The bands alone give a plasma energy of E = 5.6 eV and a Fermi speed of v = 0.61 × 10⁶ m/s, in the mean over directions. Without defects, the London penetration depth is then ħc√(1 + λ)/E = 42 nm. Mitrović's fit gives a superconducting gap of Δ = 0.132 meV for the isotropic transition, and so a coherence length of ħv/(πΔ(1 + λ)) = 673 nm.", "With an eighth of the points on the mesh for the Fermi surface, λ comes out within 1%, and the transition within 0.1 K. The full mesh's density of states is within 3% of the converged one. The phonons' own mesh wasn't refined. At q = (0.5, 0, 0.5) in the reciprocal axes of the cell that is given, where a distortion would double the primitive cell, the phonons are merely interpolated, so an instability there could be missed.", "The remaining notes are on the crystal's structure and ground state.", "Only some starts reach its moments, and DFT often gives such a metal moments that the real one lacks, so this one's may not be real.", "The ground state's bands, in r²SCAN, touch or overlap only slightly, and that functional can close a real gap."]}, "run_times": {"this_property": ["r²SCAN single point (3 atoms, 245 k-points): 4 s on 4 vCPUs (AMD EPYC).", "r²SCAN relaxation (3 atoms, 10×10×10 k-mesh, 6 steps): 10 s on 4 vCPUs (AMD EPYC).", "r²SCAN relaxation (3 atoms, 5,488 k-points, 5 steps): 6 s on 16 vCPUs (AMD EPYC).", "r²SCAN DFPT electron–phonon coupling with its ground state, Boltzmann resistivity and Eliashberg equations (3 atoms, 864 k-points, 32-point q-mesh, 32,000-point fine k- and q-mesh): 19 min on 16 vCPUs (AMD EPYC).", "Together these used 5.1 vCPU-hours."]}}